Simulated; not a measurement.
{"formula": "In2Ga9Sn", "space_group": "P4/mmm", "property": "Bader charges", "method": {"name": "r²SCAN, with Bader's analysis of the density", "program": "our DFT code", "known_error": "In our tests on over 100 crystals, our DFT code's and VASP's mean charges of an element differed by 0.01 e in the median, and by about 0.3 e at most, in perchlorates, where our DFT code's match a calculation with all the electrons."}, "notes": ["A Bader charge is not an oxidation state: in a salt it's usually smaller, and in an alloy it also counts how the atoms share the space.", "Our own script averages the atoms' charges, and gives any maximum of the density on a bond between two like atoms of a non-metal or metalloid to those atoms.", "Electrons between the atoms, as in an electride, count as an atom's unless the density has a maximum there.", "The values leave out spin–orbit coupling.", "The remaining notes are on the crystal's structure and ground state.", "r²SCAN puts grey tin, the reference for Sn, about 0.1 eV per atom too far below white tin, the metal (against the real difference in Mehl et al., arXiv:2010.07168). So a metal's formation energy can be about 0.1 eV too high for each Sn atom, as our fit to measured intermetallics also finds, with a wide scatter. That changes its energy above the hull only where elemental Sn is a competing phase."], "structure": {"cell": {"a": 4.34, "c": 12.911}, "sites": [["In", "2g", 0, 0, 0.3334], ["Ga", "1c", 0.5, 0.5, 0], ["Ga", "2e", 0, 0.5, 0.5], ["Ga", "2h", 0.5, 0.5, 0.3385], ["Ga", "4i", 0, 0.5, 0.1684], ["Sn", "1a", 0, 0, 0]], "relaxed_in": "r²SCAN", "starting_structure": "a calculated one from the Alexandria database"}, "values": {"mean_charges_e": {"In": 0.19, "Ga": -0.05, "Sn": 0.03}, "mean_basin_volumes_Å3": {"In": 21.6, "Ga": 19.6, "Sn": 23.8}}, "ground_state": {"method": "r²SCAN", "program": "our DFT code", "energy_above_hull_meV_per_atom": 160, "magnetic_order": "none"}, "run_times": {"this_property": ["Our DFT code, r²SCAN single point with Bader charges (12 atoms, 384 k-points): 51 s on 4 vCPUs (Intel Xeon)."]}}